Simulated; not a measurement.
{"material": "β-Al₀.₇₅Ga₁.₂₅O₃/β-Al₀.₅In₀.₂₅Ga₁.₂₅O₃ on β-Ga₂O₃(−201)", "family": "junctions of β-Ga₂O₃'s alloys", "design": {"substrate": "beta-Ga2O3", "face": "-201", "first": "beta-Al0.75Ga1.25O3", "second": "beta-Al0.5In0.25Ga1.25O3"}, "junction": "β-Al₀.₇₅Ga₁.₂₅O₃/β-Al₀.₅In₀.₂₅Ga₁.₂₅O₃ on β-Ga₂O₃(−201)", "structure": "β-gallia", "substrate": "β-Ga₂O₃", "face": "(−201)", "method": {"program": "dft", "version": "0.2.0 for most permittivities and relaxations of superlattices", "settings": "PAW at 520 eV. Each layer is relaxed in r²SCAN as a strained bulk crystal. Its band edges are those of a dielectric-dependent hybrid, which is PBE0 with its share of exact exchange set once to the inverse of the layer's electronic permittivity in r²SCAN. r²SCAN adds the shifts from a finer k-mesh and from spin–orbit coupling. The potentials at the atoms of an r²SCAN superlattice line up the two layers, whose middles are held while the interfaces relax, and the barriers are the mean of its two interfaces'."}, "check_against_measurements": {"summary": "The barrier for electrons was compared with 10 measured junctions of β-(Al,Ga)₂O₃ on β-Ga₂O₃ (Bhuiyan et al., 2020, 2021 and 2023; Wakabayashi et al., 2018), each a valence offset from photoemission plus measured gaps, with up to 52% Al, which was rounded to eighths. Its mean error was 0.07 eV in a value and 0.12 eV in a change between two junctions, but nine of the ten come from one laboratory and are uncertain by 0.15 to 0.2 eV, and four are on (100), which isn't offered here since its calculated value depends by up to 0.2 eV on where the alloy's cell is cut. The barrier for holes, on which the type of alignment rests, failed its check, and the face's effect, alloys with In or more Al, other substrates and the gaps are unchecked.", "properties": {"barrier for electrons": {"bar": "met", "least_change_taken_as_resolved": "0.2 eV"}}, "failed": {"barrier for holes": "an error in a change of 0.133 eV, against a bar of 0.06 and 0.125 for predicting no change"}}, "warnings": "An alloy is one small ordered cell, the interfaces are undoped, and the atoms don't vibrate. Whether a layer could be grown, or would relax its strain, separate or take another structure, is untested.", "definitions": "The barrier for electrons is the second layer's conduction edge less the first's, and that for holes is the first's valence edge less the second's. Of the four methods, the last is the result, and the only one that the check against measurements speaks of. The substrate only sets the lattice in the plane. Strain is positive under tension, against a lattice that in an alloy is interpolated linearly between calculated ones.", "barriers_from_the_first_layer_into_the_second_eV": {"r²SCAN": {"electrons": -0.231, "holes": -0.181}, "HSE06": {"electrons": -0.238, "holes": -0.197}, "dielectric-dependent hybrid": {"electrons": -0.28, "holes": -0.268}, "that hybrid with spin–orbit coupling": {"electrons": -0.28, "holes": -0.268}}, "calculated_alignment": "straddling (type I)", "layers": [{"material": "β-Al₀.₇₅Ga₁.₂₅O₃", "is_an_ordered_model_of_an_alloy": true, "strains_along_the_cell_vectors_in_the_plane_percent": [1.42, 1.6], "principal_strains_in_the_plane_percent": [1.42, 1.6], "strain_along_the_growth_percent": -1.12, "mean_bonds_A": {"Al–O": 1.952, "Ga–O": 2.003, "Ga–O in tetrahedra": 1.851}, "electronic_permittivity_r2scan": 3.48, "share_of_exact_exchange": 0.288, "orbitals_of_the_edges_r2scan": {"valence": {"O 2p": 0.984, "Ga 3d": 0.01}, "conduction": {"O 2s": 0.306, "O 2p": 0.051, "Al 3s": 0.138, "Ga 4s": 0.497, "Ga 4p": 0.007}}, "gap_eV": {"r²SCAN": 3.48, "HSE06": 4.606, "dielectric-dependent hybrid": 5.731, "that hybrid with spin–orbit coupling": 5.731}, "structure_before_relaxing_A": {"symbols": ["O", "O", "O", "O", "O", "O", "O", "O", "O", "O", "O", "O", "Al", "Al", "Al", "Ga", "Ga", "Ga", "Ga", "Ga"], "cell": [[14.736743, 0.0, 0.0], [0.0, 3.039, 0.0], [3.354943, 0.0, 4.591424]], "positions": [[3.277479, 0.0, 0.996339], [10.645851, 1.5195, 0.996339], [13.043268, 0.0, 1.010113], [5.674897, 1.5195, 1.010113], [8.198485, 0.0, 1.216727], [15.566856, 1.5195, 1.216727], [9.893202, 0.0, 3.374697], [2.52483, 1.5195, 3.374697], [5.048419, 0.0, 3.581311], [12.41679, 1.5195, 3.581311], [14.814208, 0.0, 3.595085], [7.445836, 1.5195, 3.595085], [5.030622, 0.0, 0.027549], [12.398994, 1.5195, 0.027549], [13.061064, 0.0, 4.563876], [5.692693, 1.5195, 4.563876], [14.70209, 0.0, 1.767698], [7.333718, 1.5195, 1.767698], [3.389597, 0.0, 2.823726], [10.757969, 1.5195, 2.823726]]}, "structure_after_relaxing_A": {"symbols": ["O", "O", "O", "O", "O", "O", "O", "O", "O", "O", "O", "O", "Al", "Al", "Al", "Ga", "Ga", "Ga", "Ga", "Ga"], "cell": [[14.736743, 0.0, 0.0], [0.0, 3.039, 0.0], [3.445136, 0.0, 4.581232]], "positions": [[3.366894, 0.0, 0.989491], [10.685802, 1.5195, 0.977762], [13.026165, -0.0, 0.95332], [5.727219, 1.5195, 0.944212], [8.285823, -0.0, 1.168453], [15.57376, 1.5195, 1.206812], [9.942238, 0.0, 3.404323], [2.515341, 1.5195, 3.410379], [5.099283, 0.0, 3.573707], [12.503908, 1.5195, 3.625281], [14.843493, 0.0, 3.618085], [7.559053, 1.5195, 3.590447], [5.052019, 0.0, 0.01432], [12.354915, 1.5195, 0.018298], [13.170861, 0.0, 4.571819], [5.798531, 1.5195, 4.563366], [14.681985, -0.0, 1.752213], [7.394393, 1.5195, 1.723624], [3.406225, 0.0, 2.856964], [10.83089, 1.5195, 2.849446]]}}, {"material": "β-Al₀.₅In₀.₂₅Ga₁.₂₅O₃", "is_an_ordered_model_of_an_alloy": true, "strains_along_the_cell_vectors_in_the_plane_percent": [-0.81, -0.49], "principal_strains_in_the_plane_percent": [-0.81, -0.49], "strain_along_the_growth_percent": 0.56, "mean_bonds_A": {"In–O": 2.13, "Al–O": 1.953, "Ga–O": 1.993, "Ga–O in tetrahedra": 1.844}, "electronic_permittivity_r2scan": 3.59, "share_of_exact_exchange": 0.278, "orbitals_of_the_edges_r2scan": {"valence": {"O 2p": 0.983, "Ga 3d": 0.01}, "conduction": {"O 2s": 0.295, "O 2p": 0.065, "In 5s": 0.135, "Al 3s": 0.076, "Ga 4s": 0.415, "Ga 4p": 0.009}}, "gap_eV": {"r²SCAN": 3.067, "HSE06": 4.171, "dielectric-dependent hybrid": 5.182, "that hybrid with spin–orbit coupling": 5.183}, "structure_before_relaxing_A": {"symbols": ["O", "O", "O", "O", "O", "O", "O", "O", "O", "O", "O", "O", "In", "Al", "Ga", "Al", "Ga", "Ga", "Ga", "Ga"], "cell": [[14.736743, 0.0, 0.0], [0.0, 3.039, 0.0], [3.447411, 0.0, 4.710045]], "positions": [[3.297545, 0.0, 1.02208], [10.665917, 1.5195, 1.02208], [13.063611, 0.0, 1.03621], [5.695239, 1.5195, 1.03621], [8.222989, 0.0, 1.248162], [15.59136, 1.5195, 1.248162], [9.961166, 0.0, 3.461883], [2.592794, 1.5195, 3.461883], [5.120543, 0.0, 3.673835], [12.488915, 1.5195, 3.673835], [14.88661, 0.0, 3.687966], [7.518238, 1.5195, 3.687966], [5.031177, 0.0, 0.02826], [12.399549, 1.5195, 0.02826], [13.152977, 0.0, 4.681785], [5.784605, 1.5195, 4.681785], [14.73769, 0.0, 1.813368], [7.369318, 1.5195, 1.813368], [3.446465, 0.0, 2.896678], [10.814836, 1.5195, 2.896678]]}, "structure_after_relaxing_A": {"symbols": ["O", "O", "O", "O", "O", "O", "O", "O", "O", "O", "O", "O", "In", "Al", "Ga", "Al", "Ga", "Ga", "Ga", "Ga"], "cell": [[14.736743, 0.0, 0.0], [0.0, 3.039, 0.0], [3.454112, 0.0, 4.717903]], "positions": [[3.11031, 0.0, 1.056234], [10.776393, 1.5195, 0.9615], [13.049876, -0.0, 0.972454], [5.741629, 1.5195, 1.210007], [8.310127, 0.0, 1.256267], [15.54212, 1.5195, 1.235841], [10.129218, -0.0, 3.386073], [2.533009, 1.5195, 3.507521], [5.002428, 0.0, 3.795764], [12.593011, 1.5195, 3.669541], [14.956164, -0.0, 3.687212], [7.335273, 1.5195, 3.676792], [5.019824, -0.0, 0.00072], [12.425003, 1.5195, -0.020959], [13.24002, -0.0, 4.690929], [5.64737, 1.5195, 4.727805], [14.694509, -0.0, 1.818486], [7.435745, 1.5195, 1.824459], [3.382413, 0.0, 2.915677], [10.984115, 1.5195, 2.80671]]}}], "superlattice": {"thicknesses_A": {"β-Al₀.₅In₀.₂₅Ga₁.₂₅O₃": 14.2, "β-Al₀.₇₅Ga₁.₂₅O₃": 13.7}, "atoms_held": [1, 4, 7, 10, 13, 16, 19, 22, 25, 28, 31, 34, 37, 40, 43, 46, 49, 52, 55, 58, 61, 64, 67, 70, 73, 76, 79, 82, 85, 88, 91, 94, 97, 100, 103, 106, 109, 112, 115, 118], "structure_before_relaxing_A": {"symbols": ["O", "O", "O", "O", "O", "O", "O", "O", "O", "O", "O", "O", "O", "O", "O", "O", "O", "O", "O", "O", "O", "O", "O", "O", "O", "O", "O", "O", "O", "O", "O", "O", "O", "O", "O", "O", "In", "In", "In", "Al", "Al", "Al", "Ga", "Ga", "Ga", "Al", "Al", "Al", "Ga", "Ga", "Ga", "Ga", "Ga", "Ga", "Ga", "Ga", "Ga", "Ga", "Ga", "Ga", "O", "O", "O", "O", "O", "O", "O", "O", "O", "O", "O", "O", "O", "O", "O", "O", "O", "O", "O", "O", "O", "O", "O", "O", "O", "O", "O", "O", "O", "O", "O", "O", "O", "O", "O", "O", "Al", "Al", "Al", "Al", "Al", "Al", "Al", "Al", "Al", "Ga", "Ga", "Ga", "Ga", "Ga", "Ga", "Ga", "Ga", "Ga", "Ga", "Ga", "Ga", "Ga", "Ga", "Ga"], "cell": [[14.736743, 0.0, 0.0], [0.0, 3.039, 0.0], [5.961001, 0.0, 27.897405]], "positions": [[3.11031, 0.0, 1.056234], [6.564422, 0.0, 5.774137], [10.018534, 0.0, 10.49204], [10.776393, 1.5195, 0.9615], [14.230505, 1.5195, 5.679403], [2.947874, 1.5195, 10.397306], [13.049876, 0.0, 0.972454], [1.767245, 0.0, 5.690357], [5.221357, 0.0, 10.40826], [5.741629, 1.5195, 1.210007], [9.195741, 1.5195, 5.92791], [12.649853, 1.5195, 10.645813], [8.310127, 0.0, 1.256267], [11.764239, 0.0, 5.97417], [15.218351, 0.0, 10.692073], [0.805377, 1.5195, 1.235841], [4.259489, 1.5195, 5.953744], [7.713601, 1.5195, 10.671647], [10.129218, 0.0, 3.386073], [13.58333, 0.0, 8.103976], [17.037442, 0.0, 12.821879], [2.533009, 1.5195, 3.507521], [5.987121, 1.5195, 8.225424], [9.441233, 1.5195, 12.943327], [5.002428, 0.0, 3.795764], [8.45654, 0.0, 8.513667], [11.910652, 0.0, 13.23157], [12.593011, 1.5195, 3.669541], [16.047123, 1.5195, 8.387444], [4.764492, 1.5195, 13.105347], [14.956164, 0.0, 3.687212], [3.673533, 0.0, 8.405115], [7.127645, 0.0, 13.123018], [7.335273, 1.5195, 3.676792], [10.789385, 1.5195, 8.394695], [14.243497, 1.5195, 13.112598], [5.019824, 0.0, 0.00072], [8.473936, 0.0, 4.718623], [11.928048, 0.0, 9.436526], [18.386004, 1.5195, 27.876446], [1.142372, 1.5195, 4.696944], [4.596484, 1.5195, 9.414847], [13.24002, 0.0, 4.690929], [16.694132, 0.0, 9.408832], [5.411501, 0.0, 14.126735], [5.64737, 1.5195, 4.727805], [9.101482, 1.5195, 9.445708], [12.555594, 1.5195, 14.163611], [14.694509, 0.0, 1.818486], [3.411878, 0.0, 6.536389], [6.86599, 0.0, 11.254292], [7.435745, 1.5195, 1.824459], [10.889857, 1.5195, 6.542362], [14.343969, 1.5195, 11.260265], [3.382413, 0.0, 2.915677], [6.836525, 0.0, 7.63358], [10.290637, 0.0, 12.351483], [10.984115, 1.5195, 2.80671], [14.438227, 1.5195, 7.524613], [3.155596, 1.5195, 12.242516], [13.72923, 0.0, 15.1432], [17.174366, 0.0, 19.724432], [5.882759, 0.0, 24.305664], [6.311395, 1.5195, 15.131471], [9.756531, 1.5195, 19.712703], [13.201667, 1.5195, 24.293935], [8.651758, 0.0, 15.107029], [12.096894, 0.0, 19.688261], [15.54203, 0.0, 24.269493], [16.089555, 1.5195, 15.097921], [4.797948, 1.5195, 19.679153], [8.243084, 1.5195, 24.260385], [3.911416, 0.0, 15.322162], [7.356552, 0.0, 19.903394], [10.801688, 0.0, 24.484626], [11.199353, 1.5195, 15.360521], [14.644489, 1.5195, 19.941753], [18.089625, 1.5195, 24.522985], [5.567831, 0.0, 17.558032], [9.012967, 0.0, 22.139264], [12.458103, 0.0, 26.720496], [12.877677, 1.5195, 17.564088], [16.322813, 1.5195, 22.14532], [19.767949, 1.5195, 26.726552], [15.461619, 0.0, 17.727416], [18.906755, 0.0, 22.308648], [7.615148, 0.0, 26.88988], [8.129501, 1.5195, 17.77899], [11.574637, 1.5195, 22.360222], [15.019773, 1.5195, 26.941454], [10.469086, 0.0, 17.771794], [13.914222, 0.0, 22.353026], [17.359358, 0.0, 26.934258], [17.921389, 1.5195, 17.744156], [6.629782, 1.5195, 22.325388], [10.074918, 1.5195, 26.90662], [15.414355, 0.0, 14.168029], [4.122748, 0.0, 18.749261], [7.567884, 0.0, 23.330493], [7.980508, 1.5195, 14.172007], [11.425644, 1.5195, 18.753239], [14.87078, 1.5195, 23.334471], [8.796454, 0.0, 18.725528], [12.24159, 0.0, 23.30676], [15.686726, 0.0, 27.887992], [16.160867, 1.5195, 18.717075], [19.606003, 1.5195, 23.298307], [8.314396, 1.5195, 27.879539], [10.307578, 0.0, 15.905922], [13.752714, 0.0, 20.487154], [17.19785, 0.0, 25.068386], [17.756729, 1.5195, 15.877333], [6.465122, 1.5195, 20.458565], [9.910258, 1.5195, 25.039797], [13.768561, 0.0, 17.010673], [17.213697, 0.0, 21.591905], [5.92209, 0.0, 26.173137], [6.456483, 1.5195, 17.003155], [9.901619, 1.5195, 21.584387], [13.346755, 1.5195, 26.165619]]}, "structure_after_relaxing_A": {"symbols": ["O", "O", "O", "O", "O", "O", "O", "O", "O", "O", "O", "O", "O", "O", "O", "O", "O", "O", "O", "O", "O", "O", "O", "O", "O", "O", "O", "O", "O", "O", "O", "O", "O", "O", "O", "O", "In", "In", "In", "Al", "Al", "Al", "Ga", "Ga", "Ga", "Al", "Al", "Al", "Ga", "Ga", "Ga", "Ga", "Ga", "Ga", "Ga", "Ga", "Ga", "Ga", "Ga", "Ga", "O", "O", "O", "O", "O", "O", "O", "O", "O", "O", "O", "O", "O", "O", "O", "O", "O", "O", "O", "O", "O", "O", "O", "O", "O", "O", "O", "O", "O", "O", "O", "O", "O", "O", "O", "O", "Al", "Al", "Al", "Al", "Al", "Al", "Al", "Al", "Al", "Ga", "Ga", "Ga", "Ga", "Ga", "Ga", "Ga", "Ga", "Ga", "Ga", "Ga", "Ga", "Ga", "Ga", "Ga"], "cell": [[14.736743, 0.0, 0.0], [0.0, 3.039, 0.0], [5.961001, 0.0, 27.897405]], "positions": [[3.162745, -0.0, 1.108675], [6.564422, 0.0, 5.774137], [10.030026, 0.0, 10.495889], [10.734731, 1.5195, 0.985621], [14.230505, 1.5195, 5.679403], [2.929165, 1.5195, 10.448494], [13.012325, -0.0, 1.006686], [1.767245, 0.0, 5.690357], [5.233625, 0.0, 10.390081], [5.783941, 1.5195, 1.213386], [9.195741, 1.5195, 5.92791], [12.679932, 1.5195, 10.668978], [8.377628, 0.0, 1.25794], [11.764239, 0.0, 5.97417], [15.208184, 0.0, 10.665184], [0.742762, 1.5195, 1.277319], [4.259489, 1.5195, 5.953744], [7.723596, 1.5195, 10.678334], [10.147025, -0.0, 3.413805], [13.58333, 0.0, 8.103976], [16.806498, -0.0, 12.909871], [2.532524, 1.5195, 3.514947], [5.987121, 1.5195, 8.225424], [9.455031, 1.5195, 12.946569], [5.021056, -0.0, 3.810566], [8.45654, 0.0, 8.513667], [11.988193, 0.0, 13.180875], [12.612333, 1.5195, 3.663971], [16.047123, 1.5195, 8.387444], [4.646338, 1.5195, 13.086557], [14.958907, -0.0, 3.709792], [3.673533, 0.0, 8.405115], [7.079862, -0.0, 13.116291], [7.350998, 1.5195, 3.669049], [10.789385, 1.5195, 8.394695], [14.411862, 1.5195, 13.165493], [5.046679, 0.0, 0.007511], [8.473936, 0.0, 4.718623], [11.945086, -0.0, 9.45758], [18.347272, 1.5195, 27.925236], [1.142372, 1.5195, 4.696944], [4.595658, 1.5195, 9.441557], [13.240506, -0.0, 4.711643], [16.694132, 0.0, 9.408832], [5.341728, -0.0, 14.095231], [5.662153, 1.5195, 4.742352], [9.101482, 1.5195, 9.445708], [12.679015, 1.5195, 14.08827], [14.645581, -0.0, 1.867563], [3.411878, 0.0, 6.536389], [6.864256, 0.0, 11.24245], [7.482005, 1.5195, 1.814293], [10.889857, 1.5195, 6.542362], [14.381938, 1.5195, 11.300318], [3.400255, -0.0, 2.963807], [6.836525, 0.0, 7.63358], [10.317239, 0.0, 12.356164], [10.989052, 1.5195, 2.827509], [14.438227, 1.5195, 7.524613], [2.967608, 1.5195, 12.329777], [13.664545, 0.0, 15.093807], [17.174366, 0.0, 19.724432], [5.869196, -0.0, 24.301781], [6.355861, 1.5195, 15.114534], [9.756531, 1.5195, 19.712703], [13.214466, 1.5195, 24.250883], [8.691365, 0.0, 15.07422], [12.096894, 0.0, 19.688261], [15.527826, -0.0, 24.288945], [16.044942, 1.5195, 15.074461], [4.797948, 1.5195, 19.679153], [8.213843, 1.5195, 24.238898], [3.842569, -0.0, 15.321166], [7.356552, 0.0, 19.903394], [10.809086, -0.0, 24.503756], [11.26206, 1.5195, 15.325627], [14.644489, 1.5195, 19.941753], [18.077457, 1.5195, 24.516692], [5.559039, 0.0, 17.541961], [9.012967, 0.0, 22.139264], [12.687337, 0.0, 26.6415], [12.882456, 1.5195, 17.562557], [16.322813, 1.5195, 22.14532], [19.749447, 1.5195, 26.723722], [15.4472, 0.0, 17.708118], [18.906755, 0.0, 22.308648], [7.535484, -0.0, 26.942573], [8.119624, 1.5195, 17.780235], [11.574637, 1.5195, 22.360222], [15.130449, 1.5195, 26.971744], [10.471046, 0.0, 17.751562], [13.914222, 0.0, 22.353026], [17.407523, 0.0, 26.945031], [17.907485, 1.5195, 17.744638], [6.629782, 1.5195, 22.325388], [9.891361, 1.5195, 26.844217], [15.364294, -0.0, 14.15052], [4.122748, 0.0, 18.749261], [7.548384, 0.0, 23.310421], [8.020486, 1.5195, 14.126129], [11.425644, 1.5195, 18.753239], [14.86968, 1.5195, 23.305613], [8.795363, 0.0, 18.706623], [12.24159, 0.0, 23.30676], [15.758959, -0.0, 27.925801], [16.14851, 1.5195, 18.702859], [19.606003, 1.5195, 23.298307], [8.184042, 1.5195, 27.955706], [10.354957, 0.0, 15.86357], [13.752714, 0.0, 20.487154], [17.197155, -0.0, 25.083142], [17.702356, 1.5195, 15.87867], [6.465122, 1.5195, 20.458565], [9.874463, 1.5195, 24.989596], [13.750623, 0.0, 16.965329], [17.213697, 0.0, 21.591905], [5.889936, -0.0, 26.168675], [6.454598, 1.5195, 16.986016], [9.901619, 1.5195, 21.584387], [13.534411, 1.5195, 26.082885]]}}, "run_times": ["r²SCAN relaxation of a strained layer in the DFT code (20 atoms): 46 s on 16 vCPUs (Intel Xeon).", "r²SCAN bands and permittivity of a strained layer in the DFT code (20 atoms): 166 s on 16 vCPUs (AMD EPYC).", "r²SCAN, HSE06, dielectric-dependent hybrid and spin–orbit levels of a strained layer in the DFT code (20 atoms): 38 s on 16 vCPUs (AMD EPYC).", "r²SCAN relaxation of a strained layer in the DFT code (20 atoms): 26 s on 16 vCPUs (AMD EPYC).", "r²SCAN bands and permittivity of a strained layer in the DFT code (20 atoms): 62 s on 16 vCPUs (AMD EPYC).", "r²SCAN, HSE06, dielectric-dependent hybrid and spin–orbit levels of a strained layer in the DFT code (20 atoms): 37 s on 16 vCPUs (AMD EPYC).", "r²SCAN relaxation of the superlattice (120 atoms): 120 s on 16 vCPUs (AMD EPYC)."]}